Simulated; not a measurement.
{"molecule": "GaCl3(AsH3)", "what": "The cross section and rate for the ionisation of (arsine)trichlorogallium by electrons, with its polarisability, in the gas", "formula": "H3AsCl3Ga", "ligands": {"AsH3": "arsine"}, "about": "Each species is calculated as one molecule in vacuum, in its lowest form found. Molecules are chosen to fill series, and some have never been made.", "series": ["The ions of MCl3(AsH3), in the gas", "The ions of Ga(AsH3)X3, in the gas", "The ions of GaCl3L (L neutral), in the gas", "The ions of GaClₙ(AsH3), in the gas"], "method": {"structure": "The lowest form found of the neutral, a singlet, from starts that the learned potential OrbMol-v2 proposed. It was relaxed in ωB97X-D3(BJ), in PySCF.", "cross_section": "The binary-encounter-Bethe (BEB) model of Kim and Rudd (Phys. Rev. A 50, 3954), a formula with no fitted constant, on the binding and kinetic energies of Hartree–Fock orbitals from PySCF 2.15.1. Those are in def2-TZVP. The level with the largest share (94%) of the orbital that ωB97X-D3(BJ)'s ion lacks is moved to ωB97M-V's vertical ionisation energy, as is any that lies above that, and the others keep Hartree–Fock's energies, which are often too deep. The rates depend strongly on those levels, so they're rougher than the peak. It's the total over all the ions that a collision gives, but leaves out excitation followed by autoionisation. Orbitals of like energies are listed together. Atoms beyond Ne have that basis uncontracted, and SBKJC core potentials, after Huo and Kim (Chem. Phys. Lett. 319, 576). Ionisation from those cores is left out.", "on_G₀W₀'s_levels": "The same sum, on ωB97X-D3(BJ)'s orbitals in that basis, with their binding energies from PySCF's G₀W₀ (density-fitted, by analytic continuation), and with no level moved. Each estimates a band of the photoelectron spectrum, without spin–orbit coupling, though beyond about 20 eV a real band often breaks up into satellites. Levels that DFT puts deeper than 40 eV only keep DFT's energies, and are marked so. A level's make-up is Löwdin's, in the free atoms' orbitals.", "dipole_and_polarisability": "ωB97M-V without its VV10 term, in PySCF, with all electrons in x2c-TZVPPall and diffuse functions. The polarisability is the electronic part alone, from the dipole in small static fields."}, "checks_against_measurements": ["On 13 measured peak cross sections of main-group molecules (etchants, CO2 and halides of Si, Ga, Ge and Sn), BEB on Hartree–Fock's levels is off by a mean of 1.54 Å² (20.6%), and it misses the limits that were set beforehand (20% in values, 50% in their differences, and 85% of those with the right sign). Its mean signed error is -9.8%, and its largest is 3.71 Å². Its differences between related molecules are 38% off, and 10 of the 11 that are clearly not zero have the right sign. On those 13, BEB on G₀W₀'s levels is off by 22.7%, and misses the limits too. On 7 more (alcohols, oxides of nitrogen and C2H2), which are too few to judge, the two are off by 12.5% and 20.6%, or 16.1% and 19.5% with a rough value for SiMe4.", "The rates, and the cross sections away from the peak, aren't checked.", "On 240 measured photoelectron bands up to 20 eV, of 50 small closed-shell molecules with no metal (matched in order), G₀W₀ is off by a mean of 0.24 eV (1.6%) and at most 1.0 eV, which passes the limit of 3% that was set beforehand. On 58 measured first bands of closed shells, many with heavy atoms, G₀W₀ is off by a mean of 0.15 eV (1.3%) and at most 0.5 eV, which passes the limit of 3% that was set beforehand. Radicals' aren't checked.", "On 16 measured polarisabilities (of hydrides, halides, three metallocenes and OsO4), ωB97M-V is off by a mean of 0.31 Å³ (3.6%), which passes the limit of 6% that was set beforehand, as do its trends. It had no case like this one, so this counts as unchecked."], "vertical_ionisation_energy_eV": {"ωB97M-V": 10.84, "PBE0-D3(BJ)": 10.43, "r²SCAN-D4": 10.17, "B2GP-PLYP-D3(BJ)": 10.72, "CCSD(T)": 10.94}, "Hartree–Fock_orbitals_[binding_eV,kinetic_eV,electrons]": [[11.6, 24.2, 2, "moved to the ionisation energy"], [12.0, 24.0, 2], [12.4, 25.8, 8], [13.8, 24.1, 4], [13.9, 19.1, 2], [15.8, 15.2, 4], [16.9, 19.9, 2], [25.1, 11.1, 2], [28.7, 29.3, 4], [29.4, 22.1, 2], [33.7, 343.9, 10], [124.8, 166.7, 6], [180.7, 88.5, 2]], "BEB_cross_section_Å²": {"12 eV": 0.148, "15 eV": 2.02, "20 eV": 6.13, "30 eV": 11.5, "50 eV": 15.6, "70 eV": 16.3, "100 eV": 15.7, "200 eV": 12.2, "500 eV": 7.18, "1000 eV": 4.39}, "its_peak": {"eV": 70, "Å²": 16.3}, "BEB_rate_coefficient_for_Maxwellian_electrons_m³_per_s": {"kT = 2 eV": {"value": 2.7e-16, "with_the_methods'_highest_and_lowest_ionisation_energies": [2.6e-16, 3.1e-16]}, "kT = 3 eV": {"value": 2.7e-15, "with_the_methods'_highest_and_lowest_ionisation_energies": [2.7e-15, 3e-15]}, "kT = 5 eV": {"value": 2e-14, "with_the_methods'_highest_and_lowest_ionisation_energies": [2e-14, 2.1e-14]}, "kT = 10 eV": {"value": 1.1e-13, "with_the_methods'_highest_and_lowest_ionisation_energies": [1.1e-13, 1.2e-13]}}, "on_G₀W₀'s_levels": {"G₀W₀_levels_[binding_eV,kinetic_eV,electrons,make-up]": [[11.2, 25.0, 4, "82% Cl 3p"], [11.6, 27.2, 8, "98% Cl 3p"], [13.0, 25.0, 4, "84% Cl 3p"], [13.1, 19.6, 2, "47% Cl 3p, 26% As 4p"], [15.1, 15.3, 4, "49% H 1s, 46% As 4p"], [15.9, 20.4, 2, "46% Cl 3p, 25% Ga 4s"], [22.7, 14.6, 2, "58% As 4s, 31% H 1s"], [24.2, 79.8, 4, "71% Cl 3s"], [25.0, 74.0, 2, "66% Cl 3s"], [27.3, 353.1, 4, "100% Ga 3d"], [27.4, 287.1, 6, "82% Ga 3d"], [106.7, 165.5, 6, "100% Ga 3p", "DFT's"], [157.5, 87.8, 2, "99% Ga 3s", "DFT's"]], "BEB_cross_section_Å²": {"12 eV": 0.357, "15 eV": 2.78, "20 eV": 7.33, "30 eV": 13.1, "50 eV": 17.3, "70 eV": 17.9, "100 eV": 17.1, "200 eV": 13.3, "500 eV": 7.86, "1000 eV": 4.82}, "its_peak": {"eV": 68, "Å²": 17.9}, "BEB_rate_coefficient_for_Maxwellian_electrons_m³_per_s": {"kT = 2 eV": 3.7e-16, "kT = 3 eV": 3.5e-15, "kT = 5 eV": 2.5e-14, "kT = 10 eV": 1.3e-13}, "agreement": "Its first level, at 11.05 eV, is 2% above ωB97M-V's vertical ionisation energy without its spin–orbit shift. Its peak is 9% above that on Hartree–Fock's levels, and its rate at kT = 3 eV is 30% above theirs."}, "in_ωB97M-V": {"dipole_moment_D": 5.58, "mean_polarisability_Å³": 15.4}, "atoms_in_ωB97X-D3(BJ)_Å": "Ga 0.000 0.000 0.000; Cl 0.151 -2.074 -0.536; Cl -0.940 1.307 -1.422; Cl 1.605 0.824 1.165; As -1.815 -0.123 1.764; H -2.254 1.160 2.400; H -3.141 -0.688 1.357; H -1.537 -0.946 2.984", "run_times": ["ωB97X-D3(BJ) relaxations of a neutral species, with its vibrations, and its single points in four functionals and with spin–orbit coupling, and its ions at that structure, its Hartree–Fock orbitals and its dipole in small fields, in PySCF (8 atoms): 557 s on 8 vCPUs (AMD EPYC).", "ωB97X-D3(BJ) single points of a neutral and its cation, with the neutral's Hartree–Fock orbitals and G0W0 levels, in PySCF (8 atoms): 189 s on 4 vCPUs (AMD EPYC)."]}